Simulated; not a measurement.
{"formula": "Lu2Ir2O7", "space_group": "Fd-3m", "property": "Mössbauer parameters", "of": {"nucleus": "193Ir"}, "method": {"name": "r²SCAN", "program": "dft", "known_error": "These runs use the DFT code's usual PAW data, as the ground state did."}, "notes": ["The hyperfine field rests on the calculated magnetic order, leaves out its orbital and dipolar parts, which can be as large, and isn't given as a value. It has hardly been tested at this nucleus, and may be several times off.", "Spin–orbit coupling is left out, which can move the gradients at and beside Lu and Ir. In our tests it moved some heavy elements' by next to nothing, and Bi's in Bi₂Se₃ by over half.", "The gradients are those of the magnetic state, whose order, uneven filling of the orbitals or slight distortion can give a site a gradient or an asymmetry that the structure's symmetry forbids.", "The gradient at Ir depends on how its open d shell is filled, which spin–orbit coupling, left out here, can change. In our tests on four salts of Fe with nearly degenerate d orbitals, the splittings were mostly 1.6 to 3 times too large.", "The remaining notes are on the crystal's structure and ground state.", "Without a U, r²SCAN can turn an insulating oxide or halide with moments into a metal.", "The magnetic orders were compared without spin–orbit coupling, which is strong on Ir, and can change which is lowest.", "r²SCAN can give a metal moments that are too large, or that the real one lacks, and can choose the wrong order."], "caution": "The crystal's structure or ground state is in some doubt; see the notes after the results.", "structure": {"origin_choice": 2, "cell": {"a": 10.066}, "sites": [["Lu", "16c", 0, 0, 0], ["Ir", "16d", 0.5, 0.5, 0.5], ["O", "8a", 0.125, 0.125, 0.125], ["O", "48f", 0.4102, 0.125, 0.125]], "relaxed_in": "r²SCAN", "starting_structure": "a guess, made by putting other elements into another crystal's structure, and relaxing or resizing it with learned potentials"}, "values": {"sites": {"Ir": {"isomer_shift_mm_per_s": -0.96, "quadrupole_splitting_mm_per_s": -1.46, "Vzz_1e21_V_per_m2": -9.46, "asymmetry": 0, "Vzz_axis": "along ⟨111⟩", "contact_hyperfine_field_T": null}}}, "ground_state": {"method": "r²SCAN", "program": "dft", "energy_above_hull_meV_per_atom": 2, "magnetic_order": "ferromagnetic", "kind_of_order_is_decided_in_this_method": false}, "notes_on_the_results": {"notes": ["The parameters are for atoms at rest. Velocities are for the γ ray of 73 keV. The splitting has the sign of eQVzz, for the ground level's tabulated quadrupole moment Q of +751 mb (Stone, IAEA, INDC(NDS)-0833, 2021).", "At Ir the calculation gives a contact hyperfine field of −30.3 T, counted as positive along the crystal's net spin moment.", "By Löwdin's projections in the DFT code, Ir's d orbitals hold 7.01 electrons, and dxy + dx²−y² − (dxz + dyz)/2 − dz² is −0.48, with z along the axis of Vzz. These counts move charge from anions to cations, so they compare only between sites with like neighbours, and to about 0.03 electron. A positive imbalance makes Vzz more positive, but uneven p orbitals, which aren't counted, often outweigh it.", "The isomer shift is against Ir metal, from the density at the nucleus by a straight line that is fitted to the measured shifts of 7 sites. So few sites make the known error itself unsure, and five of them are complex ions, which we calculated in salts of our own choice.", "The remaining notes are on the crystal's structure and ground state.", "The magnetic order is undecided, since the lowest states are too close to rank with confidence.", "The Ir ions lie on a symmetry axis and, by a rough count from the net moment, may have their d level partly filled, and no run started from a Jahn–Teller distortion that alternates from ion to ion. So r²SCAN could have missed a gap that needs such a distortion, or an order of the orbitals or charges."]}, "run_times": {"this_property": ["r²SCAN single point with electric field gradients (22 atoms, 9×9×9 k-mesh, spin-polarised): 59 s on 4 vCPUs (Intel Xeon).", "r²SCAN single point with electric field gradients on a coarser k-mesh as a check (22 atoms, 7×7×7 k-mesh, spin-polarised): 69 s on 4 vCPUs (Intel Xeon).", "r²SCAN single point (22 atoms, 8×8×8 k-mesh, spin-polarised): 43 s on 16 vCPUs (AMD EPYC).", "Together these used 20 vCPU-minutes."]}}